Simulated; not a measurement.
{"formula": "Nb6PtGe", "space_group": "Pm-3", "property": "magnetic ground state among collinear orders", "method": {"name": "r²SCAN", "program": "dft", "known_error": "On metals with no moment on V to Ni or in an f shell in our tests, it told rightly whether a magnet has a net moment or is an antiferromagnet in 4 of 7, gave moments to 7 of 18 that have no magnetic order, and made weak magnets' moments several times too large. Its competing phases and elements may have used any of our builds. Put on one zero, their energies agreed within 0.13 meV per atom in nine of ten, but about one magnetic run in fifty ended in another state."}, "notes": ["The moments are spins alone, and a site's is that within a sphere whose radius is about 0.4 of its atom's shortest bond.", "The values with spin–orbit coupling rest on a further run, with no atom moved and the spins started along c. All the others leave it out.", "The polarisation is averaged over about 0.1 eV."], "caution": "Some of these results are doubtful; see the notes after them.", "values": {"magnetic_order": "ferromagnetic", "kind_of_order_is_decided_in_this_method": false, "net_moment_μB_per_formula_unit": 1.42, "magnetisation_T": 0.12, "site_moments_μB": {"Nb": 0.13, "Pt": 0.14}, "spin_polarisation_at_fermi_level_percent": 14, "with_spin_orbit": {"net_spin_moment_μB_per_formula_unit": 0.65}, "without_it_on_the_same_k_points": {"net_spin_moment_μB_per_formula_unit": 0.94}, "list_of_orders": [{"order": "parallel spins", "energy_meV_per_magnetic_atom": 0}, {"order": "no moments", "energy_meV_per_magnetic_atom": 1.5}]}, "structure": {"cell": {"a": 5.161}, "sites": [["Nb", "6f", 0.2485, 0, 0.5], ["Pt", "1a", 0, 0, 0], ["Ge", "1b", 0.5, 0.5, 0.5]], "relaxed_in": "r²SCAN", "starting_structure": "a calculated one from the Materials Project"}, "ground_state": {"method": "r²SCAN", "program": "dft", "energy_above_hull_meV_per_atom": 63}, "notes_on_the_results": {"notes": ["By their coarse meshes of k-points, the list's energies can be several meV off.", "The magnetic order is undecided, since the lowest states are too close to rank with confidence. One of them has no moments, and the values are for another. DFT often gives a metal weak moments that the real one lacks, so this one's may not be real.", "This is the lowest state found from seven collinear starts. The list's distances and energies, per Nb or Pt atom, are from rougher runs with fewer k-points, on the structure relaxed from parallel spins. With the full k-points, and relaxed only where that promised a gain, the best other state lies 3.0 meV per Nb or Pt atom higher.", "Its states at the Fermi level have no value with spin–orbit coupling, since the ground state and the further runs with it and without it don't all have the same net moment, which may or may not be the coupling's doing."]}}